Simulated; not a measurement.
{"formula": "ZrS2", "space_group": "R-3m", "property": "point defect", "of": {"defect": "Ta on Zr's site"}, "method": {"name": "r²SCAN+rVV10 supercell at one k-point, searched from several starting structures in PBEsol, corrected for its size, and set against HSE06's band edges", "program": "VASP 6.6.1, with our DFT code for the band edges and the permittivity, and pydefect 0.10.1 for the correction"}, "notes": ["Charges from +1 to −1 were calculated, in a supercell of 48 atoms whose images lie 9.7 Å apart. There, at one mean-value k-point, away from Γ, VASP relaxed ten defect structures with PBEsol, and then, with r²SCAN+rVV10, the best at each charge that the defect held. A relaxation stops, often at its first step in the second functional, once it is predicted to gain under 4 meV more in the first or 8 meV in the second, and that gain is counted. One that runs out of steps may have up to 50 meV left. The size correction (after Kumagai and Oba) uses a static permittivity of 6 to 43 by axis.", "The remaining notes are on the crystal's structure and ground state.", "The gap in r²SCAN+rVV10 is typically 20 to 30% too narrow, by our tests."], "caution": "Some of these results are doubtful; see the notes after them.", "structure": {"cell": {"a": 3.676, "c": 35.553}, "sites": [["Zr", "6c", 0, 0, 0.0824], ["S", "6c", 0, 0, 0.2104], ["S", "6c", 0, 0, 0.3752]], "relaxed_in": "r²SCAN+rVV10", "starting_structure": "a calculated one from the Alexandria database"}, "values": {"host_band_gap_eV": 1.63, "stable_charges": [1, 0], "further_charges_may_be_stable": true, "transition_levels": [{"charges": "+1/0", "above_valence_band_eV": null, "below_conduction_band_eV": null}], "formation_energy_with_fermi_level_at_valence_band_top_eV": {"+1": -0.78, "0": null, "-1": 2.44}, "formation_energy_with_fermi_level_in_mid_gap_eV": 0.04, "growth_for_these_energies": {"favours_the_defect": "most", "chemical_potentials_from_elements_at_0_K_eV": {"Ta": -2.26, "Zr": -4.01}, "in_equilibrium_with": ["solid TaS₂ from the Materials Project"]}, "unpaired_electrons": {"+1": 0, "0": 1}}, "ground_state": {"method": "r²SCAN+rVV10", "program": "our DFT code", "energy_above_hull_meV_per_atom": 0, "magnetic_order": "none"}, "notes_on_the_results": {"notes": ["Aligned by the mean electrostatic potential, HSE06's valence-band top lies 0.31 eV below r²SCAN+rVV10's, and its conduction-band bottom 0.19 eV above r²SCAN+rVV10's, whose gap is 1.13 eV with the supercell's settings. Unless it is said below, a deep level stays put while those edges move, so its depth changes by that edge's shift.", "It isn't known whether the defect can turn negative.", "At a charge of +1, it has 6 S at 2.45 to 2.49 Å, where Zr had 6 S at 2.57 Å. At a charge of 0 the defect has the localised electron. 30% of its orbital is on one Ta, with 32% in all on three Zr, up to 6.4 Å away. The Ta's 6 bonds to S, of 2.45 to 2.49 Å, change by between −0.01 and +0.04 Å.", "The following capture's numbers are only for information, and aren't settled, since the energy of one of its two charges isn't. At a charge of 0 the defect can capture a hole from the valence-band top, which frees 1.24 eV. The atoms then move, by 1.0 amu^½ Å in mass-weighted distance, and give 0.22 eV to phonons, so the emission peaks at 1.01 eV. Of that relaxation, 0.19 eV is the correction for the cell's size, mostly for the ions' polarisation beyond it. The motion and its forces are only those within the cell. They relax too little within the cell for the phonons' energy to be told from noise, but by a classical estimate the band is 0.25 eV wide at half its height at 300 K. As it came, that energy is 35 meV, for a Huang–Rhys factor of 6.4, which is only for information. The two states' parabolas cross 1.1 eV up, which is the classical barrier to capture without light. Any error in HSE06's gap passes into these energies.", "Where Ta has a partly filled d or f shell, its levels are less sure, since r²SCAN misplaces such a shell. At a charge of −1 the extra electrons spread widely from each of the search's usual starting structures that settled in PBEsol, whose conduction band lies too low. So four distorted starting structures were relaxed again at a k-point where that band lies 0.16 eV higher. None gave a settled structure with those electrons localised in the gap. A DX centre isn't ruled out.", "At a charge of 0 the electron is loosely trapped. In our tests such ones came out up to 1.1 eV deeper than in HSE06, so that charge's energy and levels aren't settled.", "These numbers aren't settled, and are only for information. With the Fermi level at the valence-band top, the formation energy came out at 0.46 eV at a charge of 0. A localised carrier's energy is from an orbital of the distorted cell without it, and moves with its band edge from r²SCAN to HSE06. Counted from the valence-band top, the runs put the level (+1/0) at 1.24 eV.", "With the Fermi level less than 0.78 eV above the valence-band top its energy is below zero, so it would form until it had pushed the Fermi level back.", "At a charge of −1, where it isn't stable, the last carriers may be the band's own, which only so small a cell holds near the defect. Only the nearest neighbours are listed, so longer bonds may be left out."], "on_the_method": {"known_error": "Twenty donors' levels were 0.15 eV from measured ones on average, but the seven deeper than 0.1 eV were 0.4 off and the worst 1.4; formation energies were 0.5 eV off for Schottky and Frenkel pairs, nearly all in halides, and a like calculation of neutral oxygen vacancies was 0.8 eV off."}}, "run_times": {"this_property": ["Our DFT code, r²SCAN single point, 2 runs (6 atoms): 6 s (100 k-points) and 7 s (338 k-points) on 4 vCPUs (AMD EPYC).", "Our DFT code, r²SCAN single point with band energies, 3 runs (6 atoms, 100 k-points): from 5 s (bands at 8 k-points) to 9 s (bands at 61 k-points) on 4 vCPUs (AMD EPYC), summing to 20 s.", "Our DFT code, HSE06 single point with band energies, 2 runs (6 atoms, 121 k-points): 61 s (bands at 1 k-point) and 64 s (bands at 2 k-points) on 16 vCPUs (Intel Xeon).", "Our DFT code, r²SCAN single point with band energies (6 atoms, 128 k-points, bands at 4 k-points): 9 s on 4 vCPUs (Intel Xeon).", "Our DFT code, r²SCAN DFPT Γ-point phonons, permittivity and Born charges with their ground state (6 atoms, 121 k-points, 392-point k-mesh for the density and further k-points of its own for the field's response): 33 s on 16 vCPUs (Intel Xeon).", "pydefect, finite-size charge corrections, 15 runs: 2 to 3 s each on 4 vCPUs (Intel Xeon), summing to 33 s.", "Its runs, timed or not, include those on the perfect crystal, and any on an element, but not those behind its hull of competing phases."]}}